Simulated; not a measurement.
{"title": "HF splitting its H–F bond, from starts over YF₂ and O, on bare bixbyite Y₂O₃(111) (after 2 HF)", "sort": "a cation's further halogenation", "process": "chemical etching, by neutral molecules or atoms in a vacuum, with no ions, light or solvent", "equation": "*YF₂ + HF(g) → *YF₂–F + H (on 1 O), where F125 is shared with Y56, Y68 and Y61", "notation": "A star marks an atom that is bound to the rest of the solid, a dot a dangling bond, and (g) one molecule or atom in the gas. A cation is written with every halogen that touches it, shared ones included, and without its other anions, so that isn't its valence.", "surface": "bare bixbyite Y₂O₃(111). The surface had already been through *Y + *O + HF(g) → *Y–F + *O–H. Then came *YF + *O + HF(g) → *YF–F + *O–H. Each earlier step gave the lowest such product that a search found, whatever its barrier.", "molecules": ["HF, hydrogen fluoride"], "series": [{"series": "A molecule parts over two of the surface's atoms (the etchant: HF; the proton's relay: none; the earlier steps: 2 × HF on one cation; the atoms to which its halves are drawn: a cation and O)", "what_changes": "the surface and its site", "here": "bare bixbyite Y₂O₃(111); Y and O"}, {"series": "A molecule parts over two of the surface's atoms (the etchant: HF; the proton's relay: none; the surface: bare bixbyite Y₂O₃(111); the atoms to which its halves are drawn: Y and O; the earlier steps' gas: HF)", "what_changes": "the number of earlier steps on that atom", "here": "2"}, {"series": "A molecule parts over two of the surface's atoms (the etchant: HX; the proton's relay: none; the surface: bare bixbyite Y₂O₃(111); the earlier steps: 2 × HX on one Y; the atoms to which its halves are drawn: Y and O)", "what_changes": "the halogen X", "here": "F"}], "method": {"slab": "The slab was cut from the bulk crystal, with 3 trilayers, of which the lowest is held. Its back is bare and relaxed. For this record DFT relaxed all but the 40 held atoms of the slab's 124 (Y₄₈H₂O₇₂F₂), in a periodic cell of 14.97 by 14.97 Å at 120° (1.94 nm²) that is 25 Å high. The cell's sides and the held atoms' places were set beforehand, with our DFT code, another plane-wave PAW code.", "dft": "Plane-wave PAW DFT in VASP 6.6.1, with a cutoff of 500 eV, the Γ point alone, Gaussian smearing of 0.01 eV and a dipole correction. Each gas is one molecule in a box, at the same cutoff. The PAW datasets are VASP's F_GW_new, H_GW, O_GW_new and Y_sv, whose projectors are applied in real space on slabs. Structures were converged on r²SCAN+rVV10's own forces, to 0.03 eV/Å unless a doubt says otherwise, by our optimiser, in which a learned potential only chooses the next point. Each energy is then a single point from a fresh start, with its total moment held at a whole number. Where a closed shell on a slab had orbitals that polarise easily, or a narrow gap, a start with opposed moments was tried too, and a triplet if that won, if the gap was narrow or, in r²SCAN+rVV10, if one atom had filled and empty levels close together. A molecule with a small gap was tried at other total moments. Other methods began from r²SCAN+rVV10's moments, and on a slab kept an open shell's total. The lowest state is given, and that search can miss a lower one. The values in HSE06-D3(BJ), rev-vdW-DF2 and RPBE are such single points on r²SCAN+rVV10's structures, and not those methods' own minima or saddles. RPBE has no dispersion term, so can put a state that dispersion binds, as it does a large adsorbed molecule, far too high. Short launches in RPBE start each run, seed its spins, and print the charges of r²SCAN+rVV10's orbitals, which they then hold still. Their energies and forces, of which VASP can warn, aren't used. HSE06's exact exchange is on VASP's coarser grid (PRECFOCK = Fast), which by an estimate puts about 1% of such cases off by 0.02 to 0.05 eV, or over 10% of a small value.", "search": "Paths were searched with the potential PET-MAD (PET-MAD-S 1.6, learned from r²SCAN without spin), with D3(BJ) added. From 3 choices of reacting atoms it relaxed 100 poses with the bonds half made, tried to climb from 8 of them to saddles, and drove the bonds from 26 other starts, and found 2 paths, repeats included. 2 of the lowest paths were then tried in DFT. The record gives one that runs downhill from the gas if there is one, and otherwise the lowest, preferring those without side reactions. Each saddle has a negative curvature in DFT, and was followed down on both sides. A lower path, or another reaction altogether, may exist. Any barrier between the gas and the path's start wasn't searched for in DFT. Beside those counts, a second search from 25 new starts, with another learned potential, offered DFT no further path.", "zero_point_terms": "They are harmonic, from the vibrations of 7 atoms at and around the reacting bonds, with all the others held. DFT's are from central differences of 0.03 Å, which soften the turning of an X–H, so that a free H₂'s or HF's reads up to about 200i cm⁻¹. "}, "known_errors": ["This sort of step hasn't been checked against measurements. Where 17 saddles from the same search were set against experiments, mostly for small molecules on silicon and metals, r²SCAN+rVV10's energy from the gas was off by 0.38 eV on average (70% of their mean size), and too low in 16. These checks, and any counts of repeated searches, are from calculations in our DFT code, another code. The quickest 26 of 28 steps that were searched afresh in both codes had the same sort of outcome, though in one a search found only a part of the path. Their r²SCAN+rVV10 barriers and other energies differed by a mean 0.018 eV (under 2%), and by at most 0.05 eV but for two reaction energies (0.13 and 0.28 eV), whose searches probably found different products. The other 2 weren't compared.", "In a random 44 steps with a whole barrier, a harder search from another seed moved that by a mean 0.04 eV (3%), and lowered no highest saddle by over 0.05 eV, but in two it found only a barrier 0.3 or 0.5 eV (5 or 48%) higher. Of eight with a partial or stray path, it lowered one by 1.05 eV (75% of those barriers' mean). Of 11 with no barrier, it gave a saddle in one. ", "Energies are electronic ones, extrapolated to no smearing, with no zero-point, thermal or entropy terms and no spin–orbit coupling. They hold for this slab and coverage, and the slab's size wasn't varied for this case.", "A surface that earlier steps prepared may not be in its lowest form. "], "doubts": ["Some of these results are doubtful; see the notes after them."], "reacting_bonds": {"mechanism_searched": "The molecule's F goes to Y. Its H is drawn towards O, but may end elsewhere.", "site_and_mechanism": "over two bonded atoms", "bonds_to_form": ["Y103–F125"], "bonds_to_break": ["F125–H126"], "pairs_that_the_search_drew_together": ["O85–H126"], "bonds_free_to_break_or_stay": ["Y103–O85"]}, "outcome": "One saddle was found on the path. The reacting atom loses a halogen on the way, so the path doesn't end in the named product.", "values": [{"quantity": "barrier, for a later part of the step, on a path to another product", "definition": "The energy of the saddle less that of the adsorbed complex. The path itself starts 0.67 eV above the latter, and no barrier between those two was calculated.", "eV": {"r²SCAN+rVV10": 0.73, "HSE06-D3(BJ)": 1.03, "rev-vdW-DF2": 0.86, "RPBE": 1.09}}, {"quantity": "saddle's energy from the gas, for a later part of the step, on a path to another product", "definition": "The energy of the saddle less that of the reactants apart. It's negative where the saddle lies below the gas's level.", "eV": {"r²SCAN+rVV10": -0.36, "HSE06-D3(BJ)": -0.06, "rev-vdW-DF2": -0.14, "RPBE": 0.42}}, {"quantity": "reverse barrier, for a part of the step, with further reactions"}, {"quantity": "adsorption energy", "definition": "The energy of the adsorbed complex less that of the reactants apart. It's negative where the gas binds, before it reacts. Only places near the reacting sites were searched.", "eV": {"r²SCAN+rVV10": -1.1, "HSE06-D3(BJ)": -1.09, "rev-vdW-DF2": -1.0, "RPBE": -0.67}}, {"quantity": "reaction energy, with further reactions"}, {"quantity": "reaction energy to the lowest product found"}], "notes": ["The first search's path had its top at -0.36 eV from the reactants apart in r²SCAN+rVV10, and a saddle at which none of the step's bonds was clearly changing. So the search was repeated from another seed. That gave a path whose saddles and end reach -0.36 eV, and whose end, which may be no minimum or may have reacted further, lies at -0.53 eV. It was less sound or not clearly better, so this record gives the first. The first's end lies at -0.60 eV.", "No rate is given, since the barrier or the vibrations that were calculated don't support one."], "states": {"about": "All of these are r²SCAN+rVV10's, unless a key names another method. An atom's number is its place in the cell, and a bonded neighbour is any atom within about 1.3 times the sum of the covalent radii, which at a saddle can be a mere contact. Energies count from the surface before the step, with any arriving gas far away. An imaginary wavenumber is from DFT's curvature along a direction that the optimiser's model gave, so its size is roughly a lower limit. Stiff vibrations are the harmonic ones above 1300 cm⁻¹, of the atoms around the reacting bonds alone. A slab's gap and edges are those of the whole thin slab at its k-points, surface states and underside included, so they aren't the material's own. Where a molecule has no bound empty level, its LUMO is a state of its box. The dipole is the whole cell's, and is positive where its positive end is on top. Bader's charges are from VASP's smooth valence density, in basins that critic2 found, and in tests lay up to 0.23 e from those of our DFT code (about 6% of Si's, and 10% of H's). ", "in_order": [{"state": "the surface before the step", "is": "a minimum", "lengths_Å": {"Y103–O85": 2.22}, "bonded_neighbours_Å": {"O85": "Y103 2.22, Y61 2.23, Y97 2.24, Y95 2.33", "Y103": "F123 2.12, F121 2.45, O88 2.22, O85 2.22, O83 2.34, O118 2.46, O115 2.49"}, "bader_charges_e": {"O85": -1.45, "Y103": 2.26}, "gap_eV": {"r²SCAN+rVV10": 3.53, "HSE06-D3(BJ)": 4.39}, "band_edges_from_the_vacuum_eV": {"r²SCAN+rVV10": {"highest_filled": -5.94, "lowest_empty": -2.42}, "HSE06-D3(BJ)": {"highest_filled": -6.62, "lowest_empty": -2.23}}, "dipole_e_Å": -0.26}, {"state": "the arriving gas", "is": "a molecule of HF", "lengths_Å": {"F125–H126": 0.92}, "stiff_vibrations_per_cm": [4055], "bonded_neighbours_Å": {"F125": "H126 0.92", "H126": "F125 0.92"}, "bader_charges_e": {"F125": -0.77, "H126": 0.77}, "homo_lumo_gap_eV": {"r²SCAN+rVV10": 9.72, "HSE06-D3(BJ)": 10.73}}, {"state": "the adsorbed complex", "is": "a minimum off the path, the lowest that was found with the gas whole, which may lie at another site", "energy_eV": -1.1, "lengths_Å": {"F125–H126": 1.06, "F125–Y97": 2.33, "H126–F121": 1.24}, "stiff_vibrations_per_cm": [1926], "bonded_neighbours_Å": {"Y97": "O114 2.22, O90 2.26, O85 2.27, O71 2.28, O91 2.29, F125 2.33", "F121": "H126 1.24, Y99 2.30, Y103 2.63", "F125": "H126 1.06, Y97 2.33", "H126": "F125 1.06, F121 1.24"}, "bader_charges_e": {"Y97": 2.22, "F121": -0.81, "F125": -0.81, "H126": 0.75, "sum over the atoms from the gas": -0.06}, "gap_eV": {"r²SCAN+rVV10": 3.53, "HSE06-D3(BJ)": 4.39}, "dipole_e_Å": -0.43, "other_bonds_since_the_reactants": "Y97–F125 and F121–H126 formed, and Y97–F121 parted"}, {"state": "the path's start", "is": "a minimum", "energy_eV": -0.43, "lengths_Å": {"Y103–F125": 2.98, "F125–H126": 1.43, "O85–H126": 0.99, "Y103–O85": 2.42}, "other_bonds_since_the_reactants": "Y56–F125, Y61–F125, Y68–F125 and Y106–F123 formed"}, {"state": "the saddle", "is": "a saddle", "energy_eV": -0.36, "lengths_Å": {"Y103–F125": 2.93, "F125–H126": 1.43, "O85–H126": 0.99, "Y103–O85": 2.44}, "angles_deg": {"H126–F125–Y103": 49, "O85–Y103–F125": 52}, "stiff_vibrations_per_cm": [1514, 3109], "bonded_neighbours_Å": {"O85": "H126 0.99, Y95 2.34, Y97 2.34, Y103 2.44, Y61 2.46", "Y103": "F123 2.11, F121 2.40, O88 2.18, O115 2.38, O85 2.44, O118 2.46, O83 2.59", "F125": "Y56 2.32, Y68 2.33, Y61 2.40", "H126": "O85 0.99"}, "bader_charges_e": {"O85": -1.43, "Y103": 2.28, "F125": -0.83, "H126": 0.65, "sum over the atoms from the gas": -0.18}, "gap_eV": {"r²SCAN+rVV10": 3.46, "HSE06-D3(BJ)": 4.33}, "dipole_e_Å": 0.03, "other_bonds_since_the_reactants": "Y56–F125, Y61–F125 and Y68–F125 formed"}, {"state": "the path's end", "is": "a minimum", "energy_eV": -0.6, "lengths_Å": {"Y103–F125": 2.46, "F125–H126": 2.13, "O85–H126": 0.98, "Y103–O85": 2.37}, "stiff_vibrations_per_cm": [3501], "bonded_neighbours_Å": {"O85": "H126 0.98, Y97 2.29, Y103 2.37, Y61 2.41, Y95 2.50", "Y103": "F123 2.10, F125 2.46, O88 2.23, O83 2.24, O115 2.36, O85 2.37, O118 2.42", "F125": "Y56 2.33, Y68 2.36, Y61 2.40, Y103 2.46", "H126": "O85 0.98"}, "bader_charges_e": {"O85": -1.38, "Y103": 2.25, "F125": -0.84, "H126": 0.59, "sum over the atoms from the gas": -0.25}, "gap_eV": {"r²SCAN+rVV10": 3.48, "HSE06-D3(BJ)": 4.35}, "dipole_e_Å": -0.17, "other_bonds_since_the_reactants": "Y56–F125, Y61–F125 and Y68–F125 formed, and Y103–F121 parted"}]}, "structures": {"about": "Positions in Å of the reacting groups and the atoms that hold them, with the vacuum along +z. The minima and saddles are r²SCAN+rVV10's. The slab is periodic in its plane, so two bonded atoms may be printed a cell apart.", "the path's start": "Y56 5.53 14.28 10.01; Y61 3.73 10.84 9.93; Y68 1.71 14.10 10.28; O83 5.69 13.93 12.26; O85 3.81 11.23 12.37; O88 2.03 13.83 12.48; Y95 5.67 9.92 12.94; Y97 2.15 9.64 12.93; Y103 3.65 13.21 13.76; O115 4.01 15.52 13.97; O118 5.66 11.90 14.39; F121 2.07 11.60 14.32; F123 2.16 14.23 15.07; F125 3.75 13.05 10.79; H126 3.87 12.05 11.81", "the saddle": "Y56 5.53 14.28 10.02; Y61 3.73 10.84 9.93; Y68 1.71 14.10 10.30; O83 5.70 13.94 12.27; O85 3.80 11.20 12.36; O88 2.01 13.86 12.55; Y95 5.67 9.92 12.94; Y97 2.15 9.64 12.93; Y103 3.71 13.21 13.76; O115 3.95 15.57 13.90; O118 5.69 11.89 14.38; F121 1.99 11.61 14.25; F123 2.66 14.00 15.40; F125 3.74 13.06 10.83; H126 3.81 12.03 11.82", "the path's end": "Y56 5.55 14.31 9.97; Y61 3.74 10.89 9.99; Y68 1.72 14.08 10.31; O83 5.82 13.99 12.21; O85 3.55 11.14 12.38; O88 2.01 13.80 12.57; Y95 5.64 9.88 12.95; Y97 2.05 9.53 13.01; Y103 4.03 13.26 13.35; O115 3.89 15.55 13.88; O118 5.77 11.81 14.18; F121 1.70 11.53 14.29; F123 4.06 13.47 15.44; F125 3.78 13.11 10.90; H126 2.79 11.73 12.19"}, "notes_on_the_results": {"doubts": ["The path's start lies 0.67 eV above the adsorbed complex. No path up to it was converged, so a higher saddle may lie there.", "At the path's start F125–H126 parted already. No saddle was located for that, and one may lie higher.", "By the path's end, Y103–F121 parted too. The search didn't ask for that, and the energies include it.", "Another proposed path, which might be lower, came to nothing in DFT. It reacted in another way first.", "By the path's start F123 has already moved by over 1 Å, with Y106–F123 formed. No saddle was located for that, and one may lie higher.", "At the saddle none of the step's own bonds is clearly forming or breaking: each is either well beyond a bond's length or little changed by the unstable mode, in which F123 moves most. So it's either a very loose saddle or that of another motion on the way, such as a group's turning. Values that rest on it are this path's, and a better path may lie lower."]}, "run_times": ["search for the lowest product with the learned potential PET-MAD and D3(BJ), 3 runs (122 to 126 atoms): 396 to 559 s each on 16 vCPUs (AMD EPYC).", "r²SCAN+rVV10 relaxation in VASP, with the learned potential PET-MAD choosing the steps (120 atoms): 1,203 s on 16 vCPUs (AMD EPYC).", "r²SCAN+rVV10 single point in VASP, after a rough start in RPBE, 20 runs (120 to 126 atoms): 413 to 758 s each on 32 vCPUs (AMD EPYC, Intel Xeon).", "r²SCAN+rVV10 relaxation of a molecule in VASP, with the learned potential PET-MAD choosing the steps (2 atoms): 112 s on 8 vCPUs (AMD EPYC).", "r²SCAN+rVV10 single point of a molecule in VASP, after a rough start in RPBE (2 atoms): 94 s on 8 vCPUs (AMD EPYC).", "r²SCAN+rVV10 relaxation in VASP, with the learned potential PET-MAD choosing the steps, 13 runs (122 to 126 atoms): 759 to 3,803 s each on 32 vCPUs (AMD EPYC, Intel Xeon).", "relaxations with the learned potential PET-MAD and D3(BJ) (124 atoms): 376 s on 8 vCPUs (AMD EPYC).", "search for the step's paths with the learned potential PET-MAD and D3(BJ), 2 runs (126 atoms): 7,339 to 10,176 s each on 16 vCPUs (AMD EPYC, Intel Xeon).", "starts for a second search with the learned potential PET-MAD and D3(BJ), 2 runs (126 atoms): 277 to 515 s each on 8 vCPUs (AMD EPYC, Intel Xeon).", "searches for saddles and their ends with a learned potential, and not DFT, 2 runs (126 atoms): 46 to 95 s each on one shared H100.", "r²SCAN+rVV10 search for saddles and their ends in VASP, with the learned potential PET-MAD choosing the steps, 2 runs (126 atoms): 29,072 to 34,966 s each on 32 vCPUs (AMD EPYC, Intel Xeon).", "rev-vdW-DF2 single point in VASP, after a rough start in RPBE, 8 runs (124 to 126 atoms): 478 to 1,560 s each on 16 vCPUs (AMD EPYC, Intel Xeon).", "RPBE single point in VASP, after a rough start in RPBE, 8 runs (124 to 126 atoms): 358 to 585 s each on 16 vCPUs (AMD EPYC, Intel Xeon).", "HSE06-D3(BJ) single point in VASP, after a rough start in RPBE, 8 runs (124 to 126 atoms): 1,538 to 3,364 s each on 32 vCPUs (AMD EPYC, Intel Xeon).", "rev-vdW-DF2 single point of a molecule in VASP, after a rough start in RPBE (2 atoms): 34 s on 8 vCPUs (AMD EPYC).", "RPBE single point of a molecule in VASP, after a rough start in RPBE (2 atoms): 20 s on 8 vCPUs (AMD EPYC).", "HSE06-D3(BJ) single point of a molecule in VASP, after a rough start in RPBE (2 atoms): 30 s on 8 vCPUs (AMD EPYC).", "r²SCAN+rVV10 force constants by finite differences in VASP, 7 runs (124 to 126 atoms): 8,162 to 13,214 s each on 32 vCPUs (AMD EPYC, Intel Xeon).", "r²SCAN+rVV10 force constants by finite differences in VASP (2 atoms): 263 s on 8 vCPUs (AMD EPYC)."]}